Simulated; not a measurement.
{"formula": "C3H5BrN2O", "space_group": "P2_1/c", "property": "refractive index and optical absorption", "method": {"name": "r²SCAN+rVV10 by independent particles, moved to HSE06's gap, without excitons, local fields, phonons or spin–orbit coupling", "program": "dft", "known_error": "In our tests on three crystals of molecules or rare-gas atoms the refractive index was 6 to 9% too high, partly because their relaxed cells are denser than the measured ones."}, "notes": ["Local fields, which are strong in a molecule or a molecular ion, would lower the index most along its bonds, and can halve the birefringence, though they hardly changed a carbonate's.", "The onsets rest on HSE06's gap, which is too narrow in such crystals, and leave out excitons, which lower a real edge and so take back much of that error, or reverse it. In our two tests, that gap lay 0.3 and 0.4 eV above the measured edge of absorption.", "Coordinates of k are in the reciprocal axes of the conventional cell.", "The remaining notes are on the crystal's structure and ground state.", "In a crystal of molecules, the gap in r²SCAN+rVV10 was typically 35 to 45% narrower than by G₀W₀ in our tests."], "caution": "Some of these results are doubtful; see the notes after them.", "values": {"refractive_index_at_long_wavelengths": 1.72, "electronic_permittivity": 2.97, "refractive_index_at_589_nm": 1.75, "refractive_index_at_589_nm_by_polarisation": {"at 36° from a": 1.66, "along b": 1.77, "at 18° from c": 1.82}, "birefringence_at_long_wavelengths": 0.144, "birefringence_at_589_nm": 0.153, "abbe_number": 35, "onset_of_direct_absorption_at_1_per_μm_eV": 5.35, "onset_above_band_gap_eV": 0.22, "onset_of_direct_absorption_at_10_per_μm_eV": 5.65, "direct_absorption_at_589_nm_per_μm": 0, "efficiency_of_an_ideal_solar_cell_0.5_μm_thick_by_direct_absorption_percent": 0.0}, "structure": {"cell": {"a": 4.311, "b": 10.911, "c": 11.714, "beta": 107.92}, "sites": [["C", "4e", 0.1081, 0.077, 0.2088], ["C", "4e", 0.2044, 0.5496, 0.8653], ["C", "4e", 0.352, 0.5955, 0.7869], ["H", "4e", 0.0181, 0.1988, 0.4008], ["H", "4e", 0.0097, 0.1512, 0.1476], ["H", "4e", 0.1941, 0.5813, 0.9512], ["H", "4e", 0.364, 0.529, 0.6183], ["H", "4e", 0.4911, 0.678, 0.7904], ["O", "4e", 0.1323, 0.6295, 0.1401], ["N", "4e", 0.0553, 0.0568, 0.3135], ["N", "4e", 0.2907, 0.5155, 0.6927], ["Br", "4e", 0.3947, 0.1815, 0.9778]], "relaxed_in": "r²SCAN+rVV10", "starting_structure": "a measured one from the Crystallography Open Database"}, "ground_state": {"method": "r²SCAN+rVV10", "program": "dft", "energy_above_hull_meV_per_atom": 344, "magnetic_order": "none"}, "notes_on_the_results": {"notes": ["Every transition is moved up by 0.90 eV, which makes the least direct gap 5.35 eV, as in HSE06. The band gap in HSE06 is 5.13 eV, and without phonons nothing is absorbed between the two.", "The transition across r²SCAN+rVV10's least direct gap, at the zone-boundary point k = (0.5, 0, 0), is weak: its Kane energy 2|p|²/m is 0.23 eV, as a mean over polarisations. That is summed over the 2 transitions within about 0.03 eV of the lowest. The first transition at that point whose mean Kane energy is 1 eV or more lies 0.47 eV higher.", "Some polarisation reaches 1 per μm at 5.35 eV, and at 5.43 eV all of them do, a spread of 0.08 eV. The first polarisation lies at 53° from a and the last at 33° from c, 88° apart.", "Up to 12 eV, the mean ε₂, smoothed by 0.1 eV, has 5 peaks, of which the lowest in energy and the most prominent are 2.6 at 6.6 eV, 3.6 at 7.6 eV, 2.6 at 8.2 eV and 2.8 at 8.7 eV.", "Spin–orbit coupling, which is left out, narrows the band gap by 0.07 eV, and may move the onsets by as much."]}, "run_times": {"this_property": ["HSE06 single point with band energies (48 atoms, 12 k-points, bands at 8 k-points): 22 s on 16 vCPUs (AMD EPYC).", "r²SCAN+rVV10 single point with independent-particle optics (48 atoms, 32 k-points, 203 bands, k·p interpolation between the k-points): 28 s on 16 vCPUs (AMD EPYC).", "r²SCAN+rVV10 single point with independent-particle optics (48 atoms, 32 k-points, 1 k-point for the optics, 75 empty bands): 22 s on 16 vCPUs (AMD EPYC).", "Together these used 19 vCPU-minutes."]}}